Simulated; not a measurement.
{"formula": "BaIrSn5", "space_group": "P4/mmm", "property": "orbital make-up of the electronic states", "method": {"name": "r²SCAN, with Löwdin's projections of the states", "program": "our DFT code", "known_error": "In our tests on 61 crystals, our DFT code and VASP agreed within 0.05 eV on a centre and 1 point on a share nine times in ten, but another choice of orbitals often changes a share by 10 to 60% of itself, and typically moves a centre by 0.1 eV, or by 0.3 for an early metal's d and 0.7 for a metal's p."}, "notes": ["Our DFT code projects the states on free atoms' orbitals, made orthogonal by Löwdin's method, and our own script averages over energy, so counts and shares are approximate.", "A shell's centre is the mean energy of the middle 80% of its filled states, over all its element's atoms, and its marks are the means around their 10% and 90% points. Its count includes its share of the bonds, so a formally empty shell has one too.", "Energies are from the Fermi level, and states are counted down to −12 eV, or −17 for Ba 5p, Sn 5s and Sn 5p. A shell may have gaps between its marks, so its centre is a mean and needn't be a level. Weight in a distant band can pull a mark far out, and the centre too.", "Densities of states are of both spins, and are converged to about 5%, except beside narrow peaks and in dips. Those at the Fermi level are averaged over about 0.1 eV, so beside a steep edge they take in its tail.", "The rest of the states lies in shells that aren't named, such as most elements' outer s, or in no orbital, as between the atoms. Most metals' empty p shells aren't projected on, so their neighbours' counts and shares take in part of that weight.", "The empty d shell of Ba is projected on for the shares, and not for the counts.", "The d shell of Ba is wide enough to take in part of the neighbours' states, so its weight at the Fermi level can be too high.", "These states are calculated without spin–orbit coupling, which would split Ba 5p, Ir 5d and Sn 5p.", "The remaining notes are on the crystal's structure and ground state.", "r²SCAN puts grey tin, the reference for Sn, about 0.1 eV per atom too far below white tin, the metal (against the real difference in Mehl et al., arXiv:2010.07168). So a metal's formation energy can be about 0.1 eV too high for each Sn atom, as our fit to measured intermetallics also finds, with a wide scatter. That changes its energy above the hull only where elemental Sn is a competing phase."], "structure": {"cell": {"a": 4.796, "c": 7.964}, "sites": [["Ba", "1a", 0, 0, 0], ["Ir", "1b", 0, 0, 0.5], ["Sn", "1c", 0.5, 0.5, 0], ["Sn", "4i", 0, 0.5, 0.3128]], "relaxed_in": "r²SCAN", "starting_structure": "a calculated one from the Alexandria database"}, "values": {"filled_shells": {"Ba 5p": {"electrons_per_atom": 5.9, "centre_eV": -13.77, "lower_mark_eV": -13.9, "upper_mark_eV": -11.9}, "Ir 5d": {"electrons_per_atom": 8.2, "centre_eV": -2.96, "lower_mark_eV": -5.0, "upper_mark_eV": -1.3}, "Sn 5s": {"electrons_per_atom": 1.6, "centre_eV": -7.14, "lower_mark_eV": -9.7, "upper_mark_eV": -2.4}, "Sn 5p": {"electrons_per_atom": 2.6, "centre_eV": -3.13, "lower_mark_eV": -8.0, "upper_mark_eV": -0.7}}, "states_at_the_fermi_level_per_eV_per_atom": 0.28, "mean_states_per_eV_per_atom_in_ranges_from_the_fermi_level": {"−1.5 to 0 eV": 0.45, "−0.3 to 0 eV": 0.31, "0 to 0.3 eV": 0.35, "0 to 1.5 eV": 0.43}, "shares_at_the_fermi_level_percent": {"Sn 5p": 60, "Ir 5d": 16, "Sn 5s": 13, "Ba 5d": 6, "the rest": 5}, "states_at_the_fermi_level_per_eV_per_atom_of_its_element": {"Ba 5d": 0.12, "Ir 5d": 0.32, "Sn 5s": 0.05, "Sn 5p": 0.24}}, "ground_state": {"method": "r²SCAN", "program": "our DFT code", "energy_above_hull_meV_per_atom": 126, "magnetic_order": "none"}, "notes_on_the_results": {"notes": ["Within 1.5 eV of the Fermi level the density of states, per eV and atom and averaged over about 0.1 eV, is highest (0.63) at −0.90 eV. Within 1.5 eV of the Fermi level it is lowest (0.26) at −0.05 eV."]}, "run_times": {"this_property": ["Our DFT code, r²SCAN single point with density of states, 2 runs (7 atoms, 320 k-points, 1,764-point k-mesh for the density of states): 14 to 15 s each on 16 vCPUs.", "Of these, the runs added for the analysis of the shells (methods run: r²SCAN) used 3.7 vCPU-minutes.", "Of these, the runs added for the analysis of the Fermi level (methods run: r²SCAN) used 4.0 vCPU-minutes.", "A calculation may also rest on runs that weren't added for it."]}}